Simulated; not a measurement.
{"formula": "YSc2RhGa3Ge2", "space_group": "Amm2", "property": "optical response and colour of a metal", "method": {"name": "r²SCAN", "program": "dft", "known_error": "In our tests on 21 metals, its reflectance near 633 nm missed the measured one by 4 percentage points in the median, but by 19 to 28 in copper, TiN and AuAl₂, and in an earlier test by 38 in VN."}, "notes": ["The spectrum is that of independent particles, without local fields or spin–orbit coupling. The free electrons' damping isn't calculated, but taken as 0.1 eV. The transitions between bands are smeared by 0.1 eV, and their lifetimes, which would smooth peaks and dips, are left out.", "A reflectance is a flat surface's at normal incidence, and the colour is that of its mirror reflection in daylight. They and ε are means over polarisations. The film is free-standing and has that mean ε, and the sunlight is AM1.5G. The sphere is far smaller than the wavelength, and a value for a range is a mean over photon energy. The dip is the lowest clear local minimum from 390 to 750 nm, and its place is only rough.", "The lowest plasmon is taken as the first energy at which ε₁ rises through zero with an ε₂ under 2, or under 5 if that zero is sharp. The strongest peak of energy loss can lie far higher. Over 8 eV ε₁ often grazes zero, so the plasmon can be many eV wide, and another zero could have counted. Its energy hasn't been tested against measurement."], "values": {"unscreened_plasma_energy_of_free_electrons_eV": 2.77, "least_unscreened_plasma_energy_over_polarisations_eV": 2.57, "polarisation_of_plasmon_and_onset": "along a", "lowest_plasmon_eV": 15.49, "interband_onset_eV": null, "reflectance_percent": {"450 nm": 55, "550 nm": 49, "633 nm": 50, "650 nm": 51}, "permittivity_at_633_nm": {"ε1": 10, "ε2": 21}, "dip_in_reflectance": {"wavelength_nm": 540, "reflectance_percent": 49}, "interband_ε2": {"0.5 eV": 26, "0.75 eV": 9.5, "1 eV": 13, "1.25 eV": 19, "1.5 eV": 21, "2 eV": 21, "3 eV": 18, "5 eV": 9.6}, "colour_CIELAB": {"L*": 76, "a*": 2, "b*": -4, "C*": 5}, "sunlight_absorbed_by_an_opaque_piece_percent": 49, "daylight_through_a_10_nm_film_percent": 21, "width_of_hyperbolic_range_eV": 0.0, "absorption_of_a_small_sphere_in_water_um2_per_um3": {"400 to 700 nm": 9.8, "700 to 1350 nm": 3.0}, "mean_interband_ε2_from_800_to_2500_nm": 17}, "structure": {"cell": {"a": 4.104, "b": 11.794, "c": 6.691}, "sites": [["Y", "2a", 0, 0, 0], ["Sc", "4d", 0, 0.2056, 0.382], ["Rh", "2a", 0, 0, 0.5714], ["Ga", "2b", 0.5, 0, 0.3455], ["Ga", "4e", 0.5, 0.1188, 0.6994], ["Ge", "4e", 0.5, 0.1722, 0.0849]], "relaxed_in": "r²SCAN", "starting_structure": "a calculated one from the Open Quantum Materials Database"}, "ground_state": {"method": "r²SCAN", "program": "dft", "energy_above_hull_meV_per_atom": 6, "magnetic_order": "none"}, "notes_on_the_results": {"notes": ["The free electrons' plasma energy is 2.77 eV (3.0 along a, 2.7 along b and 2.6 along c). The plasmon is given for light polarised along a, where the crystal conducts best. That polarisation's ε₁ first rises through zero at 0.67 eV, but with an ε₂ of 8.9 that is too damped to count as a plasmon. The lowest zero that is sharp, or has little loss, is the plasmon at 15.49 eV.", "Up to 8 eV, the mean ε₂ of the transitions between bands has local peaks of 27 at 1.7 eV and 27 at 2.6 eV. For light polarised along a, the ε₂ of the transitions between bands is already over 1 at 0.3 eV, the lowest energy that is looked at, so no onset is given. A clear window, in which it stays under 1 just above the plasmon, is looked for only where the plasmon lies under 5 eV.", "At 633 nm, depending on the polarisation, it reflects 53% along a, 50% along b and 48% along c, a contrast of 5 points.", "The absorption of a small sphere of it in water has no strong, clear peak between 0.5 and 5 eV, but rises to 55 μm² per μm³ by 5 eV. The sphere's plasmon needs ε₁ near −3.5 and a small ε₂.", "From 2.69 eV to 3.01 eV, ε₁ is negative for one polarisation and positive for another, and that is the widest of several such stretches. But to count as hyperbolic it has to be larger in size than ε₂ in both, and no such range is 0.05 eV wide. Within that stretch it comes nearest at 2.84 eV, where ε is 4.1 + 16i along a, −2.9 + 23i along b and 1.0 + 25i along c."]}, "run_times": {"this_property": ["r²SCAN single point with independent-particle optics (9 atoms, 420 k-points, 210-point k-mesh for the optics, 128 bands, k·p interpolation between the k-points): 1.8 min on 4 vCPUs (AMD EPYC)."]}}